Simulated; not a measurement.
{"series": "on Si(100)-(2×1), with one H on each dimer atom: a precursor of Sn binds at Si–H and loses NMe₂ as HNMe₂", "what_changes": "the rest of the precursor", "about": "These values are gathered from the members' own records, and the series may have further members that aren't given here. A pair of members is compared in the methods that have both. The methods disagree on it if two put it in opposite orders, each by more than any stated margin, and it's otherwise too close to tell if one is within that margin. Signs are counted likewise. A percentage is null where the mean size is within the margin. Agreement between methods doesn't show that they're right.", "quantities": [{"quantity": "the barrier from the lowest earlier minimum on the surface to the saddle, in eV", "methods_and_checks": [{"for": ["Sn(iPr)(NMe₂)₃", "SnMe(NMe₂)₃"], "about": "Plane-wave PAW DFT on slabs in VASP 6.6.1, with no zero-point terms. A learned potential proposed the structures, r²SCAN+rVV10 converged them, and any other method is a single point on those. This sort of step hasn't been checked against measurements. Where 17 of our saddles' energies from the gas were set against experiments, mostly for small molecules on silicon and metals, r²SCAN+rVV10 was off by 0.38 eV on average (70% of their mean size), and too low in 16. On the same structures the error was 0.30 eV (55%) in rev-vdW-DF2, 0.28 eV (51%) in RPBE. These checks, and any counts of repeated searches, are from calculations in our DFT code, another code. On our DFT code's structures for 81 cases, VASP's barriers and energies differed from that code's by a mean 0.016 eV in r²SCAN+rVV10 (1.4% of their mean size), by 0.009 eV or less in HSE06-D3(BJ) and RPBE (under 1%), and by 0.031 eV in rev-vdW-DF2 (3%). In the 38 quickest of 64 cases that were repeated whole, r²SCAN+rVV10's values differed by a median 0.013 eV (1%). But three of those searches ended with another path or site, and had values up to fourfold, or 1.5 eV, apart. RPBE has no dispersion term, so can put a state that dispersion binds, as it does a large adsorbed molecule, far too high. The methods' agreement is therefore also counted without it. A value “on a cluster” is a hybrid's on the slab, corrected to the named method on a cluster that is cut from it, and so isn't independent of that hybrid's."}, {"for": ["Sn(tBu)(NMe₂)₃"], "about": "Plane-wave PAW DFT on slabs in VASP 6.6.1, with no zero-point terms. A learned potential proposed the structures, r²SCAN+rVV10 converged them, and any other method is a single point on those. This sort of step hasn't been checked against measurements. Where 17 of our saddles' energies from the gas were set against experiments, mostly for small molecules on silicon and metals, r²SCAN+rVV10 was off by 0.38 eV on average (70% of their mean size), and too low in 16. On the same structures the error was 0.30 eV (55%) in rev-vdW-DF2, 0.28 eV (51%) in RPBE. These checks, and any counts of repeated searches, are from calculations in our DFT code, another code. On our DFT code's structures for 81 cases, VASP's barriers and energies differed from that code's by a mean 0.016 eV in r²SCAN+rVV10 (1.4% of their mean size), by 0.009 eV or less in HSE06-D3(BJ) and RPBE (under 1%), and by 0.031 eV in rev-vdW-DF2 (3%). In the 38 quickest of 64 cases that were repeated whole, r²SCAN+rVV10's values differed by a median 0.013 eV (1%). But three of those searches ended with another path or site, and had values up to fourfold, or 1.5 eV, apart. RPBE has no dispersion term, so can put a state that dispersion binds, as it does a large adsorbed molecule, far too high. The methods' agreement is therefore also counted without it."}], "members": [{"member": "Sn(iPr)(NMe₂)₃", "note": "Its own record lists a doubt.", "r²SCAN+rVV10": 0.34, "HSE06-D3(BJ)": 0.38, "rev-vdW-DF2": 0.3, "RPBE": 0.34, "ωB97M-V on a cluster": 0.6}, {"member": "Sn(tBu)(NMe₂)₃", "note": "Its own record lists a doubt. Its saddle is very loose, or another motion's.", "r²SCAN+rVV10": 0.43, "HSE06-D3(BJ)": 0.34, "rev-vdW-DF2": 0.37, "RPBE": 0.66}, {"member": "SnMe(NMe₂)₃", "r²SCAN+rVV10": 0.38, "HSE06-D3(BJ)": 0.4, "rev-vdW-DF2": 0.33, "RPBE": 0.47, "ωB97M-V on a cluster": 0.63}], "agreement": {"margin": 0.03, "all methods but RPBE and ωB97M-V on a cluster": {"on_each_member's_sign": {"agree": 3, "disagree": 0}, "on_each_pair's_order": {"agree": 0, "disagree": 2, "too_close_to_tell": 1}}, "all methods": {"on_each_member's_sign": {"agree": 3, "disagree": 0}, "on_each_pair's_order": {"agree": 0, "disagree": 2, "too_close_to_tell": 1}}, "HSE06-D3(BJ) against r²SCAN+rVV10": {"on_each_member's_sign": {"agree": 3, "disagree": 0}, "on_each_pair's_order": {"agree": 0, "disagree": 2, "too_close_to_tell": 1}, "mean_difference": -0.01, "mean_absolute_difference_as_percent_of_the_mean_size": 13.0, "mean_absolute_difference_in_changes_between_members_as_percent_of_their_mean_size": 144.4}, "rev-vdW-DF2 against r²SCAN+rVV10": {"on_each_member's_sign": {"agree": 3, "disagree": 0}, "on_each_pair's_order": {"agree": 2, "disagree": 0, "too_close_to_tell": 1}, "mean_difference": -0.05, "mean_absolute_difference_as_percent_of_the_mean_size": 13.0, "mean_absolute_difference_in_changes_between_members_as_percent_of_their_mean_size": 22.2}, "RPBE against r²SCAN+rVV10": {"on_each_member's_sign": {"agree": 3, "disagree": 0}, "on_each_pair's_order": {"agree": 3, "disagree": 0}, "mean_difference": 0.107, "mean_absolute_difference_as_percent_of_the_mean_size": 27.8, "mean_absolute_difference_in_changes_between_members_as_percent_of_their_mean_size": 255.6}, "ωB97M-V on a cluster against r²SCAN+rVV10": {"on_each_member's_sign": {"agree": 2, "disagree": 0}, "on_each_pair's_order": {"agree": 0, "disagree": 0, "too_close_to_tell": 1}, "mean_difference": 0.255, "mean_absolute_difference_as_percent_of_the_mean_size": 70.8, "mean_absolute_difference_in_changes_between_members_as_percent_of_their_mean_size": 25.0}}}, {"quantity": "the largest rise on the whole way from the reactants to the products, any desorption included, in eV", "methods_and_checks": [{"for": ["Sn(iPr)(NMe₂)₃", "SnMe(NMe₂)₃"], "about": "Plane-wave PAW DFT on slabs in VASP 6.6.1, with no zero-point terms. A learned potential proposed the structures, r²SCAN+rVV10 converged them, and any other method is a single point on those. This sort of step hasn't been checked against measurements. Where 17 of our saddles' energies from the gas were set against experiments, mostly for small molecules on silicon and metals, r²SCAN+rVV10 was off by 0.38 eV on average (70% of their mean size), and too low in 16. On the same structures the error was 0.30 eV (55%) in rev-vdW-DF2, 0.28 eV (51%) in RPBE. These checks, and any counts of repeated searches, are from calculations in our DFT code, another code. On our DFT code's structures for 81 cases, VASP's barriers and energies differed from that code's by a mean 0.016 eV in r²SCAN+rVV10 (1.4% of their mean size), by 0.009 eV or less in HSE06-D3(BJ) and RPBE (under 1%), and by 0.031 eV in rev-vdW-DF2 (3%). In the 38 quickest of 64 cases that were repeated whole, r²SCAN+rVV10's values differed by a median 0.013 eV (1%). But three of those searches ended with another path or site, and had values up to fourfold, or 1.5 eV, apart. RPBE has no dispersion term, so can put a state that dispersion binds, as it does a large adsorbed molecule, far too high. The methods' agreement is therefore also counted without it. A value “on a cluster” is a hybrid's on the slab, corrected to the named method on a cluster that is cut from it, and so isn't independent of that hybrid's."}, {"for": ["Sn(tBu)(NMe₂)₃"], "about": "Plane-wave PAW DFT on slabs in VASP 6.6.1, with no zero-point terms. A learned potential proposed the structures, r²SCAN+rVV10 converged them, and any other method is a single point on those. This sort of step hasn't been checked against measurements. Where 17 of our saddles' energies from the gas were set against experiments, mostly for small molecules on silicon and metals, r²SCAN+rVV10 was off by 0.38 eV on average (70% of their mean size), and too low in 16. On the same structures the error was 0.30 eV (55%) in rev-vdW-DF2, 0.28 eV (51%) in RPBE. These checks, and any counts of repeated searches, are from calculations in our DFT code, another code. On our DFT code's structures for 81 cases, VASP's barriers and energies differed from that code's by a mean 0.016 eV in r²SCAN+rVV10 (1.4% of their mean size), by 0.009 eV or less in HSE06-D3(BJ) and RPBE (under 1%), and by 0.031 eV in rev-vdW-DF2 (3%). In the 38 quickest of 64 cases that were repeated whole, r²SCAN+rVV10's values differed by a median 0.013 eV (1%). But three of those searches ended with another path or site, and had values up to fourfold, or 1.5 eV, apart. RPBE has no dispersion term, so can put a state that dispersion binds, as it does a large adsorbed molecule, far too high. The methods' agreement is therefore also counted without it."}], "members": [{"member": "Sn(iPr)(NMe₂)₃", "note": "Its own record lists a doubt.", "r²SCAN+rVV10": 0.34, "HSE06-D3(BJ)": 0.38, "rev-vdW-DF2": 0.3, "RPBE": 1.16, "ωB97M-V on a cluster": 0.6}, {"member": "Sn(tBu)(NMe₂)₃", "note": "Its own record lists a doubt. Its saddle is very loose, or another motion's.", "r²SCAN+rVV10": 0.43, "HSE06-D3(BJ)": 0.34, "rev-vdW-DF2": 0.37, "RPBE": 1.42}, {"member": "SnMe(NMe₂)₃", "r²SCAN+rVV10": 0.38, "HSE06-D3(BJ)": 0.4, "rev-vdW-DF2": 0.33, "RPBE": 1.0, "ωB97M-V on a cluster": 0.63}], "agreement": {"margin": 0.03, "all methods but RPBE and ωB97M-V on a cluster": {"on_each_member's_sign": {"agree": 3, "disagree": 0}, "on_each_pair's_order": {"agree": 0, "disagree": 2, "too_close_to_tell": 1}}, "all methods": {"on_each_member's_sign": {"agree": 3, "disagree": 0}, "on_each_pair's_order": {"agree": 0, "disagree": 3}}, "HSE06-D3(BJ) against r²SCAN+rVV10": {"on_each_member's_sign": {"agree": 3, "disagree": 0}, "on_each_pair's_order": {"agree": 0, "disagree": 2, "too_close_to_tell": 1}, "mean_difference": -0.01, "mean_absolute_difference_as_percent_of_the_mean_size": 13.0, "mean_absolute_difference_in_changes_between_members_as_percent_of_their_mean_size": 144.4}, "rev-vdW-DF2 against r²SCAN+rVV10": {"on_each_member's_sign": {"agree": 3, "disagree": 0}, "on_each_pair's_order": {"agree": 2, "disagree": 0, "too_close_to_tell": 1}, "mean_difference": -0.05, "mean_absolute_difference_as_percent_of_the_mean_size": 13.0, "mean_absolute_difference_in_changes_between_members_as_percent_of_their_mean_size": 22.2}, "RPBE against r²SCAN+rVV10": {"on_each_member's_sign": {"agree": 3, "disagree": 0}, "on_each_pair's_order": {"agree": 2, "disagree": 1}, "mean_difference": 0.81, "mean_absolute_difference_as_percent_of_the_mean_size": 211.3, "mean_absolute_difference_in_changes_between_members_as_percent_of_their_mean_size": 411.1}, "ωB97M-V on a cluster against r²SCAN+rVV10": {"on_each_member's_sign": {"agree": 2, "disagree": 0}, "on_each_pair's_order": {"agree": 0, "disagree": 0, "too_close_to_tell": 1}, "mean_difference": 0.255, "mean_absolute_difference_as_percent_of_the_mean_size": 70.8, "mean_absolute_difference_in_changes_between_members_as_percent_of_their_mean_size": 25.0}}}, {"quantity": "the saddle's energy from the gas, in eV", "methods_and_checks": [{"for": ["Sn(iPr)(NMe₂)₃", "SnMe(NMe₂)₃"], "about": "Plane-wave PAW DFT on slabs in VASP 6.6.1, with no zero-point terms. A learned potential proposed the structures, r²SCAN+rVV10 converged them, and any other method is a single point on those. This sort of step hasn't been checked against measurements. Where 17 of our saddles' energies from the gas were set against experiments, mostly for small molecules on silicon and metals, r²SCAN+rVV10 was off by 0.38 eV on average (70% of their mean size), and too low in 16. On the same structures the error was 0.30 eV (55%) in rev-vdW-DF2, 0.28 eV (51%) in RPBE. These checks, and any counts of repeated searches, are from calculations in our DFT code, another code. On our DFT code's structures for 81 cases, VASP's barriers and energies differed from that code's by a mean 0.016 eV in r²SCAN+rVV10 (1.4% of their mean size), by 0.009 eV or less in HSE06-D3(BJ) and RPBE (under 1%), and by 0.031 eV in rev-vdW-DF2 (3%). In the 38 quickest of 64 cases that were repeated whole, r²SCAN+rVV10's values differed by a median 0.013 eV (1%). But three of those searches ended with another path or site, and had values up to fourfold, or 1.5 eV, apart. RPBE has no dispersion term, so can put a state that dispersion binds, as it does a large adsorbed molecule, far too high. The methods' agreement is therefore also counted without it. A value “on a cluster” is a hybrid's on the slab, corrected to the named method on a cluster that is cut from it, and so isn't independent of that hybrid's."}, {"for": ["Sn(tBu)(NMe₂)₃"], "about": "Plane-wave PAW DFT on slabs in VASP 6.6.1, with no zero-point terms. A learned potential proposed the structures, r²SCAN+rVV10 converged them, and any other method is a single point on those. This sort of step hasn't been checked against measurements. Where 17 of our saddles' energies from the gas were set against experiments, mostly for small molecules on silicon and metals, r²SCAN+rVV10 was off by 0.38 eV on average (70% of their mean size), and too low in 16. On the same structures the error was 0.30 eV (55%) in rev-vdW-DF2, 0.28 eV (51%) in RPBE. These checks, and any counts of repeated searches, are from calculations in our DFT code, another code. On our DFT code's structures for 81 cases, VASP's barriers and energies differed from that code's by a mean 0.016 eV in r²SCAN+rVV10 (1.4% of their mean size), by 0.009 eV or less in HSE06-D3(BJ) and RPBE (under 1%), and by 0.031 eV in rev-vdW-DF2 (3%). In the 38 quickest of 64 cases that were repeated whole, r²SCAN+rVV10's values differed by a median 0.013 eV (1%). But three of those searches ended with another path or site, and had values up to fourfold, or 1.5 eV, apart. RPBE has no dispersion term, so can put a state that dispersion binds, as it does a large adsorbed molecule, far too high. The methods' agreement is therefore also counted without it."}], "members": [{"member": "Sn(iPr)(NMe₂)₃", "note": "Its own record lists a doubt.", "r²SCAN+rVV10": -0.33, "HSE06-D3(BJ)": -0.43, "rev-vdW-DF2": -0.39, "RPBE": 0.87, "ωB97M-V on a cluster": -0.15}, {"member": "Sn(tBu)(NMe₂)₃", "note": "Its own record lists a doubt. Its saddle is very loose, or another motion's.", "r²SCAN+rVV10": -0.25, "HSE06-D3(BJ)": -0.43, "rev-vdW-DF2": -0.32, "RPBE": 1.05}, {"member": "SnMe(NMe₂)₃", "r²SCAN+rVV10": -0.23, "HSE06-D3(BJ)": -0.34, "rev-vdW-DF2": -0.28, "RPBE": 1.0, "ωB97M-V on a cluster": -0.08}], "agreement": {"margin": 0.03, "all methods but RPBE and ωB97M-V on a cluster": {"on_each_member's_sign": {"agree": 3, "disagree": 0}, "on_each_pair's_order": {"agree": 1, "disagree": 0, "too_close_to_tell": 2}}, "all methods": {"on_each_member's_sign": {"agree": 0, "disagree": 3}, "on_each_pair's_order": {"agree": 1, "disagree": 1, "too_close_to_tell": 1}}, "HSE06-D3(BJ) against r²SCAN+rVV10": {"on_each_member's_sign": {"agree": 3, "disagree": 0}, "on_each_pair's_order": {"agree": 1, "disagree": 0, "too_close_to_tell": 2}, "mean_difference": -0.13, "mean_absolute_difference_as_percent_of_the_mean_size": 48.1, "mean_absolute_difference_in_changes_between_members_as_percent_of_their_mean_size": 80.0}, "rev-vdW-DF2 against r²SCAN+rVV10": {"on_each_member's_sign": {"agree": 3, "disagree": 0}, "on_each_pair's_order": {"agree": 2, "disagree": 0, "too_close_to_tell": 1}, "mean_difference": -0.06, "mean_absolute_difference_as_percent_of_the_mean_size": 22.2, "mean_absolute_difference_in_changes_between_members_as_percent_of_their_mean_size": 20.0}, "RPBE against r²SCAN+rVV10": {"on_each_member's_sign": {"agree": 0, "disagree": 3}, "on_each_pair's_order": {"agree": 2, "disagree": 0, "too_close_to_tell": 1}, "mean_difference": 1.24, "mean_absolute_difference_as_percent_of_the_mean_size": 460.5, "mean_absolute_difference_in_changes_between_members_as_percent_of_their_mean_size": 100.0}, "ωB97M-V on a cluster against r²SCAN+rVV10": {"on_each_member's_sign": {"agree": 2, "disagree": 0}, "on_each_pair's_order": {"agree": 1, "disagree": 0}, "mean_difference": 0.165, "mean_absolute_difference_as_percent_of_the_mean_size": 58.9, "mean_absolute_difference_in_changes_between_members_as_percent_of_their_mean_size": 30.0}}}, {"quantity": "the adsorption energy, in eV", "methods_and_checks": [{"for": ["Sn(iPr)(NMe₂)₃", "SnMe(NMe₂)₃"], "about": "Plane-wave PAW DFT on slabs in VASP 6.6.1, with no zero-point terms. A learned potential proposed the structures, r²SCAN+rVV10 converged them, and any other method is a single point on those. This sort of step hasn't been checked against measurements. Where 17 of our saddles' energies from the gas were set against experiments, mostly for small molecules on silicon and metals, r²SCAN+rVV10 was off by 0.38 eV on average (70% of their mean size), and too low in 16. On the same structures the error was 0.30 eV (55%) in rev-vdW-DF2, 0.28 eV (51%) in RPBE. These checks, and any counts of repeated searches, are from calculations in our DFT code, another code. On our DFT code's structures for 81 cases, VASP's barriers and energies differed from that code's by a mean 0.016 eV in r²SCAN+rVV10 (1.4% of their mean size), by 0.009 eV or less in HSE06-D3(BJ) and RPBE (under 1%), and by 0.031 eV in rev-vdW-DF2 (3%). In the 38 quickest of 64 cases that were repeated whole, r²SCAN+rVV10's values differed by a median 0.013 eV (1%). But three of those searches ended with another path or site, and had values up to fourfold, or 1.5 eV, apart. RPBE has no dispersion term, so can put a state that dispersion binds, as it does a large adsorbed molecule, far too high. The methods' agreement is therefore also counted without it. A value “on a cluster” is a hybrid's on the slab, corrected to the named method on a cluster that is cut from it, and so isn't independent of that hybrid's."}, {"for": ["Sn(tBu)(NMe₂)₃"], "about": "Plane-wave PAW DFT on slabs in VASP 6.6.1, with no zero-point terms. A learned potential proposed the structures, r²SCAN+rVV10 converged them, and any other method is a single point on those. This sort of step hasn't been checked against measurements. Where 17 of our saddles' energies from the gas were set against experiments, mostly for small molecules on silicon and metals, r²SCAN+rVV10 was off by 0.38 eV on average (70% of their mean size), and too low in 16. On the same structures the error was 0.30 eV (55%) in rev-vdW-DF2, 0.28 eV (51%) in RPBE. These checks, and any counts of repeated searches, are from calculations in our DFT code, another code. On our DFT code's structures for 81 cases, VASP's barriers and energies differed from that code's by a mean 0.016 eV in r²SCAN+rVV10 (1.4% of their mean size), by 0.009 eV or less in HSE06-D3(BJ) and RPBE (under 1%), and by 0.031 eV in rev-vdW-DF2 (3%). In the 38 quickest of 64 cases that were repeated whole, r²SCAN+rVV10's values differed by a median 0.013 eV (1%). But three of those searches ended with another path or site, and had values up to fourfold, or 1.5 eV, apart. RPBE has no dispersion term, so can put a state that dispersion binds, as it does a large adsorbed molecule, far too high. The methods' agreement is therefore also counted without it."}], "members": [{"member": "Sn(iPr)(NMe₂)₃", "note": "Its own record lists a doubt.", "r²SCAN+rVV10": -0.67, "HSE06-D3(BJ)": -0.8, "rev-vdW-DF2": -0.69, "RPBE": 0.53, "ωB97M-V on a cluster": -0.75}, {"member": "Sn(tBu)(NMe₂)₃", "note": "Its own record lists a doubt.", "r²SCAN+rVV10": -0.68, "HSE06-D3(BJ)": -0.78, "rev-vdW-DF2": -0.69, "RPBE": 0.39}, {"member": "SnMe(NMe₂)₃", "r²SCAN+rVV10": -0.61, "HSE06-D3(BJ)": -0.75, "rev-vdW-DF2": -0.61, "RPBE": 0.52, "ωB97M-V on a cluster": -0.71}], "agreement": {"margin": 0.03, "all methods but RPBE and ωB97M-V on a cluster": {"on_each_member's_sign": {"agree": 3, "disagree": 0}, "on_each_pair's_order": {"agree": 1, "disagree": 0, "too_close_to_tell": 2}}, "all methods": {"on_each_member's_sign": {"agree": 0, "disagree": 3}, "on_each_pair's_order": {"agree": 0, "disagree": 0, "too_close_to_tell": 3}}, "HSE06-D3(BJ) against r²SCAN+rVV10": {"on_each_member's_sign": {"agree": 3, "disagree": 0}, "on_each_pair's_order": {"agree": 1, "disagree": 0, "too_close_to_tell": 2}, "mean_difference": -0.123, "mean_absolute_difference_as_percent_of_the_mean_size": 18.9, "mean_absolute_difference_in_changes_between_members_as_percent_of_their_mean_size": 57.1}, "rev-vdW-DF2 against r²SCAN+rVV10": {"on_each_member's_sign": {"agree": 3, "disagree": 0}, "on_each_pair's_order": {"agree": 2, "disagree": 0, "too_close_to_tell": 1}, "mean_difference": -0.01, "mean_absolute_difference_as_percent_of_the_mean_size": 1.5, "mean_absolute_difference_in_changes_between_members_as_percent_of_their_mean_size": 28.6}, "RPBE against r²SCAN+rVV10": {"on_each_member's_sign": {"agree": 0, "disagree": 3}, "on_each_pair's_order": {"agree": 1, "disagree": 0, "too_close_to_tell": 2}, "mean_difference": 1.13, "mean_absolute_difference_as_percent_of_the_mean_size": 173.5, "mean_absolute_difference_in_changes_between_members_as_percent_of_their_mean_size": 185.7}, "ωB97M-V on a cluster against r²SCAN+rVV10": {"on_each_member's_sign": {"agree": 2, "disagree": 0}, "on_each_pair's_order": {"agree": 1, "disagree": 0}, "mean_difference": -0.09, "mean_absolute_difference_as_percent_of_the_mean_size": 14.1, "mean_absolute_difference_in_changes_between_members_as_percent_of_their_mean_size": 33.3}}}, {"quantity": "the reaction energy, in eV", "methods_and_checks": [{"for": ["Sn(iPr)(NMe₂)₃", "SnMe(NMe₂)₃"], "about": "Plane-wave PAW DFT on slabs in VASP 6.6.1, with no zero-point terms. A learned potential proposed the structures, r²SCAN+rVV10 converged them, and any other method is a single point on those. This sort of step hasn't been checked against measurements. Where 17 of our saddles' energies from the gas were set against experiments, mostly for small molecules on silicon and metals, r²SCAN+rVV10 was off by 0.38 eV on average (70% of their mean size), and too low in 16. On the same structures the error was 0.30 eV (55%) in rev-vdW-DF2, 0.28 eV (51%) in RPBE. These checks, and any counts of repeated searches, are from calculations in our DFT code, another code. On our DFT code's structures for 81 cases, VASP's barriers and energies differed from that code's by a mean 0.016 eV in r²SCAN+rVV10 (1.4% of their mean size), by 0.009 eV or less in HSE06-D3(BJ) and RPBE (under 1%), and by 0.031 eV in rev-vdW-DF2 (3%). In the 38 quickest of 64 cases that were repeated whole, r²SCAN+rVV10's values differed by a median 0.013 eV (1%). But three of those searches ended with another path or site, and had values up to fourfold, or 1.5 eV, apart. RPBE has no dispersion term, so can put a state that dispersion binds, as it does a large adsorbed molecule, far too high. The methods' agreement is therefore also counted without it. A value “on a cluster” is a hybrid's on the slab, corrected to the named method on a cluster that is cut from it, and so isn't independent of that hybrid's."}, {"for": ["Sn(tBu)(NMe₂)₃"], "about": "Plane-wave PAW DFT on slabs in VASP 6.6.1, with no zero-point terms. A learned potential proposed the structures, r²SCAN+rVV10 converged them, and any other method is a single point on those. This sort of step hasn't been checked against measurements. Where 17 of our saddles' energies from the gas were set against experiments, mostly for small molecules on silicon and metals, r²SCAN+rVV10 was off by 0.38 eV on average (70% of their mean size), and too low in 16. On the same structures the error was 0.30 eV (55%) in rev-vdW-DF2, 0.28 eV (51%) in RPBE. These checks, and any counts of repeated searches, are from calculations in our DFT code, another code. On our DFT code's structures for 81 cases, VASP's barriers and energies differed from that code's by a mean 0.016 eV in r²SCAN+rVV10 (1.4% of their mean size), by 0.009 eV or less in HSE06-D3(BJ) and RPBE (under 1%), and by 0.031 eV in rev-vdW-DF2 (3%). In the 38 quickest of 64 cases that were repeated whole, r²SCAN+rVV10's values differed by a median 0.013 eV (1%). But three of those searches ended with another path or site, and had values up to fourfold, or 1.5 eV, apart. RPBE has no dispersion term, so can put a state that dispersion binds, as it does a large adsorbed molecule, far too high. The methods' agreement is therefore also counted without it."}], "members": [{"member": "Sn(iPr)(NMe₂)₃", "note": "Its own record lists a doubt.", "r²SCAN+rVV10": -1.12, "HSE06-D3(BJ)": -1.39, "rev-vdW-DF2": -1.15, "RPBE": -0.22}, {"member": "Sn(tBu)(NMe₂)₃", "note": "Its own record lists a doubt.", "r²SCAN+rVV10": -1.08, "HSE06-D3(BJ)": -1.35, "rev-vdW-DF2": -1.12, "RPBE": -0.09}, {"member": "SnMe(NMe₂)₃", "r²SCAN+rVV10": -1.0, "HSE06-D3(BJ)": -1.27, "rev-vdW-DF2": -1.04, "RPBE": -0.3, "ωB97M-V on a cluster": -1.07}], "agreement": {"margin": 0.03, "all methods but RPBE and ωB97M-V on a cluster": {"on_each_member's_sign": {"agree": 3, "disagree": 0}, "on_each_pair's_order": {"agree": 2, "disagree": 0, "too_close_to_tell": 1}}, "all methods": {"on_each_member's_sign": {"agree": 3, "disagree": 0}, "on_each_pair's_order": {"agree": 0, "disagree": 2, "too_close_to_tell": 1}}, "HSE06-D3(BJ) against r²SCAN+rVV10": {"on_each_member's_sign": {"agree": 3, "disagree": 0}, "on_each_pair's_order": {"agree": 3, "disagree": 0}, "mean_difference": -0.27, "mean_absolute_difference_as_percent_of_the_mean_size": 25.3, "mean_absolute_difference_in_changes_between_members_as_percent_of_their_mean_size": 0.0}, "rev-vdW-DF2 against r²SCAN+rVV10": {"on_each_member's_sign": {"agree": 3, "disagree": 0}, "on_each_pair's_order": {"agree": 2, "disagree": 0, "too_close_to_tell": 1}, "mean_difference": -0.0367, "mean_absolute_difference_as_percent_of_the_mean_size": 3.4, "mean_absolute_difference_in_changes_between_members_as_percent_of_their_mean_size": 8.3}, "RPBE against r²SCAN+rVV10": {"on_each_member's_sign": {"agree": 3, "disagree": 0}, "on_each_pair's_order": {"agree": 1, "disagree": 2}, "mean_difference": 0.863, "mean_absolute_difference_as_percent_of_the_mean_size": 80.9, "mean_absolute_difference_in_changes_between_members_as_percent_of_their_mean_size": 241.7}}}]}